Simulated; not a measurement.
{"material": "amorphous SiO₂/largely crystalline HfO₂ with an oxide layer of 50% Pb and 50% Ti", "family": "dipole layers between amorphous silica and largely crystalline hafnia", "design": {"dopant": "Ti", "codopant": "Pb", "share": 50}, "added_cations_1e14_per_cm2": {"Pb": 3.63, "Ti": 3.63}, "method": "Learned potentials made this structure. NEP89 quenched the two films, and PET-MAD relaxed them, and then, with every mass set to 25 u, melted the middle of the stack at 5000 K, held it at 3200 K for 4.5 ps, cooled it to 1400 K in 9 ps and then to 100 K, and relaxed it. r²SCAN at 500 eV (PAW, Γ point, dipole correction) then relaxed it for up to 12 steps, towards 0.12 eV/Å. Atoms tagged 0 stayed where the potentials put them, and those tagged 2 moved as one body. The undoped stacks' and crystalline oxides' values were calculated beforehand in the DFT code, with the same PAW files. A threshold shift is the vacuum step of a blank, which is the same stack with a layer of HfO₂, less this stack's.", "check_against_measurements": "This method missed its check: for six elements, differences between mean shifts were 0.32 V off, where 0.25 was allowed and predicting no change gives 0.44. That supports a large change's direction, and not its size. The other quantities are unchecked. No measured shift was compared for Pb. Measured with Ti alone, in other stacks: about +0.25 V for 1 nm of its oxide (Maeng et al., Applied Physics Letters 96, 082905, 2010).", "limits": "There is no silicon channel, gate metal or fixed charge, and the layer was put at the interface by hand. The potentials have no explicit long-range electrostatics. PET-MAD's energies favour large dipoles more than r²SCAN's do, so it probably exaggerates differences between layers. The slab's free faces can set its gap. The melt's height is fixed by an assumed volume for each oxide, which the added thickness mostly repeats.", "note": "This is one small glass. Its step scatters from glass to glass by 0.6 to 1.2 V, depending on the layer, so only the mean of many is a prediction. A state's shares are as the DFT code divides it among the atoms, and another division would give other shares.", "zero_of_the_shifts": "The blank only adds HfO₂ to HfO₂, which should shift nothing, yet its vacuum step lies 0.26 ± 0.05 V from that of the stack with no layer, for an unknown cause. So the zero of these shifts is unsure by about that much, and those from the blank were mostly more negative than the measured ones.", "threshold_shift_of_all_cells_V": {"mean": -0.456, "standard_error": 0.061, "cells": 127, "mean_from_the_stack_with_no_layer": -0.196}, "r2SCAN": {"vacuum_step_hafnia_less_silica_eV": -0.523, "slab_gap_eV": 3.134, "highest_filled_state_shares": {"O": 0.93, "Si": 0.0, "Hf": 0.05, "Pb": 0.01, "Ti": 0.01}, "lowest_empty_state_shares": {"O": 0.24, "Si": 0.01, "Hf": 0.01, "Pb": 0.1, "Ti": 0.65}, "threshold_shift_V": -0.892, "largest_force_left_eV_per_angstrom": 0.249, "dopants": {"Pb": {"effective_coordination_number": 3.18, "oxygen_bond_angstrom": 2.354, "share_of_its_oxygens_on_Si": 0.3, "share_of_its_oxygens_on_Hf": 0.7}, "Ti": {"effective_coordination_number": 4.34, "oxygen_bond_angstrom": 1.87, "share_of_its_oxygens_on_Si": 0.28, "share_of_its_oxygens_on_Hf": 0.67}}, "Si_O_Si_bridges": 44, "oxygens_on_one_Si": 8, "O_O_bonds": 0}, "structure_from_the_learned_potentials": {"cell_angstrom": [10.5, 10.5, 29.0], "elements": "O O O O O Si Si O Si Si Si O Si Si O O O Si O Si Si O O Si Si Si O O O O O Si O O O O O O O O Si O O O Si O O O O O O O O Si O O O Si Si O Si Si Si O Si O Si O O O O O Hf O O O Hf O Hf O O O O O O O Hf O O O Hf Hf O O O O Hf O O O O O O Hf Hf O Hf O Hf O O Hf O O Hf Hf O O Hf O Hf O Hf O Hf O Hf O O Hf O Hf O O Hf O O O O O O O Hf Hf O O O Pb Pb O O O O Pb Pb Ti Ti O Ti O O Ti O O", "tags": "10101100000011110010110100110001001100111010000101011100101101001011011021122222121211221221222121211111111222211122211221121112221212122121121111111111111111111111", "positions_angstrom": [[1.976, 9.072, 11.08], [6.463, 9.793, 5.075], [10.439, 3.209, 11.894], [7.145, 3.904, 5.456], [9.045, 9.152, 12.308], [9.442, 0.784, 8.87], [5.062, 9.721, 5.913], [4.737, 3.018, 5.999], [2.286, 0.317, 5.993], [1.471, 7.931, 7.262], [6.609, 5.971, 8.348], [3.157, 4.156, 7.729], [2.007, 5.653, 11.663], [9.723, 4.65, 11.577], [1.321, 8.238, 8.831], [0.386, 5.776, 11.814], [5.326, 6.929, 7.974], [5.747, 4.28, 6.191], [2.736, 6.944, 12.309], [3.699, 2.698, 7.189], [1.388, 9.615, 9.686], [8.397, 6.944, 13.979], [3.79, 0.089, 5.357], [7.977, 8.262, 13.083], [8.681, 3.822, 6.024], [6.807, 9.943, 8.342], [10.376, 10.23, 9.691], [4.49, 7.844, 10.663], [4.597, 8.189, 5.803], [6.177, 4.528, 7.742], [0.676, 4.201, 8.368], [3.505, 1.454, 9.596], [8.748, 3.639, 7.644], [8.982, 10.395, 5.136], [8.397, 4.848, 12.458], [6.652, 6.304, 9.936], [1.889, 9.407, 6.704], [8.011, 6.479, 7.627], [9.77, 2.21, 9.538], [7.805, 0.614, 8.937], [2.17, 4.164, 9.032], [4.516, 2.015, 8.408], [6.757, 7.792, 12.055], [9.978, 0.842, 7.352], [9.97, 1.032, 5.736], [5.452, 10.163, 7.452], [8.366, 7.775, 5.313], [2.51, 2.774, 9.902], [2.732, 6.909, 7.009], [2.479, 0.245, 9.201], [0.962, 0.732, 5.128], [3.94, 9.442, 12.645], [2.532, 4.345, 12.476], [3.294, 8.323, 11.649], [9.45, 2.54, 5.377], [2.49, 1.681, 6.866], [7.306, 9.302, 14.184], [7.912, 9.303, 5.654], [6.118, 7.734, 10.566], [6.552, 8.997, 9.631], [9.066, 6.73, 6.368], [8.279, 5.308, 14.018], [4.341, 6.862, 6.664], [4.889, 5.607, 5.759], [4.044, 0.579, 12.36], [9.337, 5.275, 5.686], [9.73, 3.686, 8.893], [9.264, 9.72, 17.082], [0.046, 7.358, 6.698], [2.358, 5.391, 10.074], [9.221, 4.692, 10.039], [7.828, 9.237, 7.288], [9.522, 9.475, 22.385], [4.95, 5.582, 16.469], [1.099, 7.751, 18.212], [0.135, 0.725, 22.106], [6.854, 7.725, 23.476], [5.702, 2.475, 23.915], [4.263, 2.473, 22.396], [2.894, 9.467, 23.858], [6.705, 9.477, 19.928], [0.45, 5.976, 23.921], [3.927, 7.771, 18.241], [5.703, 5.978, 23.915], [4.742, 2.764, 16.336], [9.228, 2.481, 20.286], [6.855, 4.226, 23.481], [2.893, 5.97, 23.869], [3.962, 2.465, 20.273], [0.136, 4.223, 22.109], [9.52, 2.475, 22.388], [2.563, 7.758, 19.779], [2.857, 0.724, 21.91], [5.383, 4.223, 22.099], [2.894, 2.466, 23.874], [6.711, 5.949, 19.861], [9.521, 5.975, 22.384], [3.837, 0.713, 18.28], [0.451, 2.472, 23.925], [0.8, 0.55, 18.414], [6.642, 2.525, 20.039], [9.241, 9.559, 20.032], [1.26, 4.395, 18.189], [5.115, 2.424, 18.636], [10.476, 5.996, 18.721], [3.887, 4.184, 18.372], [7.879, 0.517, 16.467], [5.384, 7.721, 22.09], [4.266, 5.971, 22.395], [2.86, 7.711, 21.91], [8.142, 2.479, 23.853], [7.806, 7.714, 19.723], [1.155, 2.642, 14.231], [3.98, 5.982, 20.204], [1.603, 7.72, 23.495], [1.601, 4.22, 23.501], [8.11, 4.225, 21.896], [3.977, 9.476, 20.213], [5.168, 6.051, 18.468], [8.11, 0.729, 21.896], [6.851, 0.726, 23.479], [9.215, 5.945, 20.32], [2.418, 0.625, 19.793], [8.142, 9.476, 23.846], [2.54, 4.256, 19.859], [1.471, 2.488, 19.944], [7.821, 0.819, 19.791], [2.858, 4.213, 21.917], [0.452, 9.473, 23.922], [4.267, 9.472, 22.387], [6.408, 7.737, 18.049], [1.603, 0.721, 23.497], [8.745, 1.441, 18.092], [0.138, 7.726, 22.101], [7.841, 4.215, 19.775], [5.703, 9.475, 23.909], [8.142, 5.979, 23.848], [1.431, 6.017, 20.139], [8.113, 7.723, 21.894], [7.369, 2.509, 16.016], [6.451, 4.133, 18.048], [5.381, 0.725, 22.094], [10.465, 2.549, 18.537], [5.236, 9.484, 18.517], [0.21, 2.554, 16.559], [9.235, 4.32, 18.346], [6.865, 4.937, 14.7], [4.022, 0.725, 15.497], [8.04, 0.606, 12.743], [6.406, 0.785, 18.22], [9.048, 1.109, 14.763], [5.761, 9.913, 16.367], [4.47, 0.948, 10.804], [2.963, 4.433, 16.259], [5.925, 7.848, 15.431], [9.98, 2.722, 15.035], [10.413, 9.301, 18.493], [9.453, 4.51, 14.801], [1.611, 2.768, 12.544], [1.424, 9.385, 20.088], [2.531, 1.2, 12.4], [6.274, 3.898, 16.154], [9.163, 7.516, 18.329], [5.025, 1.144, 13.484]]}, "structure_after_r2SCAN": {"cell_angstrom": [10.5, 10.5, 29.0], "elements": "O O O O O Si Si O Si Si Si O Si Si O O O Si O Si Si O O Si Si Si O O O O O Si O O O O O O O O Si O O O Si O O O O O O O O Si O O O Si Si O Si Si Si O Si O Si O O O O O Hf O O O Hf O Hf O O O O O O O Hf O O O Hf Hf O O O O Hf O O O O O O Hf Hf O Hf O Hf O O Hf O O Hf Hf O O Hf O Hf O Hf O Hf O Hf O O Hf O Hf O O Hf O O O O O O O Hf Hf O O O Pb Pb O O O O Pb Pb Ti Ti O Ti O O Ti O O", "tags": "10101100000011110010110100110001001100111010000101011100101101001011011021122222121211221221222121211111111222211122211221121112221212122121121111111111111111111111", "positions_angstrom": [[1.933, 9.071, 11.086], [6.463, 9.793, 5.075], [10.162, 3.366, 12.183], [7.145, 3.904, 5.456], [8.675, 9.884, 12.24], [9.442, 0.785, 8.879], [5.062, 9.721, 5.913], [4.737, 3.018, 5.999], [2.286, 0.317, 5.993], [1.471, 7.931, 7.262], [6.609, 5.971, 8.348], [3.157, 4.156, 7.729], [1.954, 5.66, 11.626], [9.587, 4.81, 11.629], [1.339, 8.233, 8.828], [0.341, 5.856, 11.719], [5.326, 6.929, 7.974], [5.747, 4.28, 6.191], [2.714, 6.929, 12.295], [3.699, 2.698, 7.189], [1.384, 9.614, 9.677], [8.653, 7.536, 13.719], [3.79, 0.089, 5.357], [7.842, 8.744, 12.984], [8.681, 3.822, 6.024], [6.807, 9.943, 8.342], [10.376, 10.211, 9.658], [4.459, 7.881, 10.678], [4.597, 8.189, 5.803], [6.177, 4.528, 7.742], [0.676, 4.201, 8.368], [3.47, 1.475, 9.606], [8.748, 3.639, 7.644], [8.982, 10.395, 5.136], [8.275, 5.289, 12.43], [6.632, 6.336, 9.937], [1.889, 9.407, 6.704], [8.011, 6.479, 7.627], [9.79, 2.211, 9.555], [7.803, 0.624, 8.92], [2.168, 4.171, 9.023], [4.516, 2.015, 8.408], [6.74, 7.974, 12.009], [9.978, 0.842, 7.352], [9.97, 1.032, 5.736], [5.452, 10.163, 7.452], [8.366, 7.775, 5.313], [2.467, 2.774, 9.858], [2.732, 6.909, 7.009], [2.49, 0.228, 9.194], [0.962, 0.732, 5.128], [3.83, 9.482, 12.674], [2.371, 4.317, 12.44], [3.25, 8.332, 11.66], [9.45, 2.54, 5.377], [2.49, 1.681, 6.866], [7.008, 9.631, 14.106], [7.912, 9.303, 5.654], [6.087, 7.773, 10.555], [6.509, 9.006, 9.597], [9.066, 6.73, 6.368], [8.278, 5.973, 13.933], [4.341, 6.862, 6.664], [4.889, 5.607, 5.759], [3.812, 0.644, 12.467], [9.337, 5.275, 5.686], [9.727, 3.687, 8.908], [9.052, 10.933, 17.316], [0.046, 7.358, 6.698], [2.366, 5.405, 10.054], [9.171, 4.659, 10.064], [7.828, 9.237, 7.288], [9.236, 10.704, 22.568], [4.867, 6.803, 16.57], [0.859, 8.959, 18.399], [-0.151, 1.954, 22.288], [6.568, 8.954, 23.659], [5.416, 3.704, 24.098], [3.977, 3.702, 22.578], [2.608, 10.696, 24.04], [6.444, 10.711, 20.169], [0.164, 7.205, 24.104], [3.673, 8.974, 18.386], [5.417, 7.208, 24.098], [4.53, 4.001, 16.428], [8.976, 3.719, 20.465], [6.568, 5.455, 23.664], [2.607, 7.199, 24.052], [3.702, 3.699, 20.42], [-0.15, 5.453, 22.291], [9.234, 3.705, 22.571], [2.312, 8.963, 19.944], [2.571, 1.953, 22.093], [5.097, 5.452, 22.282], [2.608, 3.695, 24.057], [6.454, 7.134, 20.037], [9.235, 7.205, 22.567], [3.576, 1.942, 18.407], [0.165, 3.702, 24.108], [0.553, 1.774, 18.623], [6.37, 3.749, 20.222], [8.978, 10.782, 20.249], [1.02, 5.586, 18.327], [4.885, 3.652, 18.802], [10.227, 7.203, 18.9], [3.66, 5.423, 18.499], [7.609, 1.686, 16.749], [5.098, 8.951, 22.273], [3.979, 7.2, 22.578], [2.574, 8.94, 22.092], [7.855, 3.708, 24.036], [7.547, 8.926, 19.931], [1.106, 2.872, 14.434], [3.731, 7.204, 20.356], [1.316, 8.95, 23.677], [1.315, 5.449, 23.684], [7.824, 5.454, 22.079], [3.722, 10.697, 20.376], [4.963, 7.282, 18.625], [7.824, 1.958, 22.079], [6.565, 1.955, 23.661], [8.955, 7.144, 20.496], [2.158, 1.853, 19.957], [7.856, 10.705, 24.029], [2.294, 5.474, 20.012], [1.209, 3.72, 20.106], [7.549, 2.039, 20.012], [2.572, 5.442, 22.1], [0.166, 10.702, 24.105], [3.981, 10.701, 22.57], [6.157, 8.975, 18.342], [1.317, 1.95, 23.679], [8.47, 2.659, 18.328], [-0.148, 8.955, 22.283], [7.604, 5.42, 19.948], [5.417, 10.704, 24.091], [7.856, 7.208, 24.031], [1.175, 7.217, 20.307], [7.826, 8.952, 22.076], [7.095, 3.62, 16.231], [6.239, 5.319, 18.203], [5.095, 1.954, 22.276], [10.211, 3.762, 18.683], [5.004, 10.67, 18.743], [-0.089, 3.572, 16.673], [8.993, 5.535, 18.501], [6.877, 5.877, 14.729], [3.81, 1.894, 15.759], [7.566, 1.185, 12.944], [6.124, 1.968, 18.431], [8.661, 1.985, 14.929], [5.684, 11.099, 16.453], [4.308, 1.032, 10.927], [2.83, 5.665, 16.391], [5.194, 9.172, 15.211], [9.899, 3.389, 15.063], [10.167, 10.5, 18.721], [9.457, 5.141, 14.672], [1.38, 2.817, 12.708], [1.179, 10.599, 20.27], [2.289, 1.231, 12.516], [6.129, 5.092, 16.288], [8.923, 8.736, 18.554], [4.768, 1.198, 13.62]]}, "run_times": ["melt and quench of 2 cells with the learned potential PET-MAD, 64 runs (164 atoms): 3,334 to 6,077 s each on 4 vCPUs (AMD EPYC).", "r²SCAN relaxation, 127 runs (164 atoms): 115 to 1,108 s each on 16 vCPUs (AMD EPYC, Intel Xeon).", "HSE06 single point, 4 runs (164 atoms): 477 to 693 s each on 16 vCPUs (AMD EPYC)."]}